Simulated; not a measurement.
{"formula": "HfFeRuGe", "space_group": "F-43m", "property": "refractive index and optical absorption", "method": {"name": "r²SCAN by independent particles, moved to HSE06's gap, without excitons, local fields, phonons or spin–orbit coupling", "program": "dft"}, "notes": ["The onsets share the error of HSE06's gap. In our tests on eight compounds of Cr, Fe, Co or Ni without moments, HSE06's gap was always wider than the measured one, by 0.5 to 2.3 eV, about as much as it lay above plain r²SCAN's.", "The remaining notes are on the crystal's structure and ground state.", "r²SCAN puts the magnetic metals Cr, Fe and Co too low in energy beside many of their compounds, so one that has been made can seem unstable, most of all where that element is among its competing phases.", "In an intermetallic compound, boride, carbide or silicide of a transition metal, the gap in r²SCAN can be too wide as well as too narrow."], "caution": "Some of these results are doubtful; see the notes after them.", "structure": {"cell": {"a": 6.094}, "sites": [["Hf", "4a", 0, 0, 0], ["Fe", "4c", 0.25, 0.25, 0.25], ["Ru", "4d", 0.75, 0.75, 0.75], ["Ge", "4b", 0.5, 0.5, 0.5]], "relaxed_in": "r²SCAN", "starting_structure": "a calculated one from the Open Quantum Materials Database"}, "values": {"refractive_index_at_long_wavelengths": 4.53, "electronic_permittivity": 20.5, "refractive_index_at_589_nm": 5.77, "abbe_number": null, "onset_of_direct_absorption_at_1_per_μm_eV": 1.3, "onset_above_band_gap_eV": 0.03, "onset_of_direct_absorption_at_10_per_μm_eV": 1.94, "direct_absorption_at_589_nm_per_μm": 14, "efficiency_of_an_ideal_solar_cell_0.5_μm_thick_by_direct_absorption_percent": 32.0}, "ground_state": {"method": "r²SCAN", "program": "dft", "energy_above_hull_meV_per_atom": 227, "magnetic_order": "none"}, "notes_on_the_results": {"notes": ["The shift to HSE06's gap, of 0.94 eV, is probably set by d or f levels. It would then be false for the other transitions, and this spectrum far from the real one.", "Every transition is moved up by 0.94 eV, which makes the least direct gap 1.30 eV, as in HSE06. The band gap in HSE06 is 1.27 eV, and without phonons nothing is absorbed between the two.", "The transition across r²SCAN's least direct gap, at Γ, is allowed: its Kane energy 2|p|²/m is 1.94 eV, as a mean over polarisations. Several states lie at each end, and the Kane energy is summed over those at one end.", "Up to 8 eV, the mean ε₂, smoothed by 0.1 eV, has peaks of 30 at 3.2 eV and 24 at 5.4 eV.", "Light of 589 nm lies above the direct gap, so the index there is the real part of a complex one, which we haven't tested and which can change fast with the wavelength. The index rises by 0.2268 from 656 to 486 nm, for an Abbe number of 21.1, which doesn't count, since the crystal absorbs at or near those wavelengths.", "Sunlight (AM1.5G) offers 36.8 mA/cm² above the band gap of 1.27 eV, of which a film 500 nm thick on a mirror, with no reflection at its front, absorbs 35.8. With only the radiative loss of a perfect absorber with that gap, a film's efficiency would be 32.0%. That is as uncertain as the absorption near the edge.", "The shift exceeds the gap that it corrects, so the strength of the absorption near the edge is uncertain."], "on_the_method": {"known_error": "In our test on pyrite, in which so large a shift was set by d levels, this method put the edge of absorption over 1 eV too high."}}, "run_times": {"this_property": ["HSE06 single point with band energies (4 atoms, 7×7×7 k-mesh, bands at 2 k-points): 13 s on 16 vCPUs (AMD EPYC).", "r²SCAN single point with independent-particle optics (4 atoms, 8×8×8 k-mesh, 64 bands, k·p interpolation between the k-points): 18 s on 4 vCPUs (AMD EPYC).", "r²SCAN single point with independent-particle optics (4 atoms, 8×8×8 k-mesh, 1 k-point for the optics, 21 empty bands): 9 s on 4 vCPUs (AMD EPYC).", "Together these used 5.3 vCPU-minutes."]}}